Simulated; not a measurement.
{"formula": "Pd2InTe3", "space_group": "P-3m1", "property": "relaxed structure and formation energy", "method": {"name": "r²SCAN+rVV10", "program": "dft"}, "notes": ["A learned potential took the relaxation's first steps, and DFT finished it. No distortion of lower symmetry was looked for, except any that an order of spins or orbitals brings, so the crystal may be unstable against one.", "The values with spin–orbit coupling rest on a further run, with no atom moved. All the others leave it out.", "The hull is built from a list of measured and predicted phases of these elements, in the same method. Most of those were relaxed by a learned potential and then loosely by DFT, which in a few left the potential's cell as it was.", "In our tests the cohesive energies of 22 transition metals missed by 0.4 eV per atom on average, and a compound carries its elements' errors in proportion.", "The states at the Fermi level are averaged over about 0.1 eV.", "A label such as Pd1 counts that element's sites, in the structure's order.", "The formation energy is relative to fcc Pd (ferromagnetic in r²SCAN+rVV10, unlike the real metal; the moments lower that metal by about 10 meV per Pd atom), fcc In and trigonal Te.", "Our list of phases has no other structure of this formula, so none was compared."], "structure": {"cell": {"a": 7.983, "c": 5.331}, "sites": [["Pd", "1a", 0, 0, 0], ["Pd", "3e", 0.5, 0, 0], ["In", "2d", "1/3", "2/3", 0.3077], ["Te", "6i", 0.1709, 0.8291, 0.7444]], "relaxed_in": "r²SCAN+rVV10", "before_relaxation": {"source": "a calculated one from the Open Quantum Materials Database", "space_group": "P-3m1", "cell": {"a": 8.102, "c": 5.351}, "sites": [["Pd", "1a", 0, 0, 0], ["Pd", "3e", 0.5, 0, 0], ["In", "2d", "1/3", "2/3", 0.3071], ["Te", "6i", 0.1703, 0.8297, 0.7491]]}}, "values": {"formation_energy_eV_per_atom": -0.412, "energy_above_hull_meV_per_atom": 8, "cohesive_energy_eV_per_atom": 3.59, "band_gap_eV": 0.0, "states_at_fermi_level_per_eV_per_atom": 0.39, "unenhanced_sommerfeld_coefficient_mJ_per_K2_per_mol_of_atoms": 0.91, "density_g_per_cm3": 8.02, "volume_Å3_per_atom": 24.51, "magnetic_order": "none", "formation_energy_with_spin_orbit_eV_per_atom": -0.404, "band_gap_with_spin_orbit_eV": 0.0, "states_at_fermi_level_with_spin_orbit_per_eV_per_atom": 0.4, "dimensions_of_bonding": 3, "is_polar": false, "nearest_neighbours_Å": {"Pd–Te": 2.65, "Pd–In": 2.83}, "neighbours": {"Pd1": "6 Te at 2.73 Å [PdTe₆ octahedron, angles 83 to 97°]", "Pd2": "4 Te at 2.65 Å and 2 In at 2.83 Å", "In": "3 Pd at 2.83 Å and 3 Te at 3.23 Å [3 more Te at 3.75 Å]", "Te": "3 Pd (2 at 2.65 and 1 at 2.73 Å) and 1 In at 3.23 Å"}, "shortest_distances_of_other_pairs_Å": {"Pd–Pd": 3.99}, "lowest_mixture_of_other_formulas": [{"formula": "PdTe2", "space_group": "P-3m1", "share_of_atoms": 0.569, "formation_energy_eV_per_atom": -0.349, "structure_is_from": "the Materials Project"}, {"formula": "Pd5In3", "space_group": "Pbam", "share_of_atoms": 0.23, "formation_energy_eV_per_atom": -0.593, "structure_is_from": "the Materials Project"}, {"formula": "In2Te3", "space_group": "Cc", "share_of_atoms": 0.201, "formation_energy_eV_per_atom": -0.42, "structure_is_from": "our own calculations"}], "energy_above_that_mixture_meV_per_atom": 8}, "notes_on_the_results": {"notes": ["Through its 6 Te, Pd1 shares edges with 6 Pd, and corners with 6 In. Through its 4 Te, Pd2 shares edges with 2 Pd and 2 In, and corners with 4 Pd (Pd–Te–Pd 98°). Through its 3 Te, In shares edges with 3 Pd, and corners with 3 Pd.", "The relaxed crystal is itself among the listed phases, one from Alexandria.", "No lower state came from starting with parallel spins."], "on_the_method": {"known_error": "On compounds with a large volume per atom in our tests, it missed measured formation enthalpies by 0.06 eV per atom and volumes by 1.7% on average. Its competing phases and elements may have used any of our builds. Put on one zero, their energies agreed within 0.13 meV per atom in nine of ten, but about one magnetic run in fifty ended in another state."}}, "run_times": {"relaxation_and_ground_state": ["The learned potential PET-MAD, first guess at the structure, which DFT may not use (12 atoms): 13 s on 4 vCPUs (AMD EPYC).", "r²SCAN+rVV10 single point, 2 runs (12 atoms): 14 s (144 k-points, light settings) and 19 s (36 k-points, spin-polarised) on 4 vCPUs (AMD EPYC).", "r²SCAN+rVV10 single point, 3 runs (12 atoms): from 8 s (144 k-points, spin-polarised, light settings) to 10 s (480 k-points) on 16 vCPUs (AMD EPYC), summing to 27 s.", "r²SCAN+rVV10 relaxation (12 atoms, 175 k-points, 7 steps): 16 s on 16 vCPUs (AMD EPYC).", "r²SCAN+rVV10 single point with band energies (12 atoms, 180 k-points, bands at 132 k-points): 20 s on 16 vCPUs (AMD EPYC).", "r²SCAN+rVV10 single point with density of states (12 atoms, 72 k-points, 576-point k-mesh for the density of states): 10 s on 16 vCPUs (AMD EPYC).", "r²SCAN+rVV10+SOC single point with density of states (12 atoms, 72 k-points, 576-point k-mesh for the density of states): 29 s on 16 vCPUs (AMD EPYC).", "Together these used 30 vCPU-minutes."]}}